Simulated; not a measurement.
{"material": "amorphous Zr₀.₆Mg₀.₄O₁.₃₇N₀.₁₅ on InGaAs₂", "family": "amorphous insulators on silicon, germanium and other cubic channels", "design": {"channel": "InGaAs2", "host": "Zr", "guest": "Mg", "share": 0.4, "nitrogen": 0.1}, "what": "one periodic stack of amorphous Zr₀.₆Mg₀.₄O₁.₃₇N₀.₁₅ and InGaAs₂(001), with two interfaces", "formula": "Ga24In24Mg24Zr36As40N10O93", "method": "A stack is periodic, with two abrupt interfaces on InGaAs₂(001), and has no native oxide, interlayer, hydrogen or fixed charge. Both of the channel's faces end in Ga and In. The insulator has just enough extra anions to take the electrons of the faces' cut bonds. The channel is an unstrained, ordered cell of eight atoms, and not a random alloy. The insulator was melted and quenched between the faces by the learned potential PET-MAD, with every mass set to 25 u, under restraints that keep the channel whole, its back bonds free of anions, the anions apart and the film unpolarised. Then r²SCAN relaxed it for up to about eight steps at one k-point, with the channel's inner planes held, and lined up the two sides by the potentials at their atoms. The insulator's edges are medians over 6 cells of the glass alone, which PET-MAD quenched and r²SCAN relaxed. They are from PBE0 with 1/ε∞ of exact exchange, in one snapshot of PET-MAD's zero-point and 300 K vibrations. The channel's edges are HSE06's at r²SCAN's lattice, with the valence edge raised as spin–orbit coupling raises r²SCAN's. The code is our DFT code, but for the channel's lattice and spin–orbit shift and the glass's ε∞, which are VASP's.", "check_against_measurements": {"summary": "This method failed its check, against internal photoemission from one group on 12 channels and photoemission from seven groups on silicon. Between channels, a change in the insulator's conduction edge over the channel's valence edge was 0.68 eV off (root mean square), where 0.5 was allowed and predicting no change gives 0.70. A change of insulator was 0.69 eV off for electrons, against 0.64, and 0.87 for holes, against 0.92. Without silica, both were about twice as far off as predicting no change. Against internal photoemission, the conduction edges of insulators other than silica lay 0.5 eV too low on silicon, on average, and 0.5 eV too high on germanium. Barriers for holes were 0.7 eV too high on average, and Al₂O₃'s and HfO₂'s on silicon 0.9 to 2.3 eV too high. Nine of the alloy channels weren't compared, SiGe among them. The channel's gap, which the barrier for electrons subtracts, is unchecked, as are the density, the permittivity and the bonds.", "properties": {}}, "caveats": ["The potential feels no long-range field, and it sets where the ions near the interface end up, and so the interface's dipole. Melting eight pairs again in r²SCAN moved their mean barriers by up to 0.7 eV, and the standard errors leave that out.", "A stack has a gap if r²SCAN gives it over 0.3 eV at its one k-point. The others are averaged in, and the mean is unsound if they are the majority.", "By our own rule, a cell is partly crystallised if its cations' strongest Bragg peak is over half a perfect crystal's. Glassy ones have 0.15 to 0.4 of it, and some lie between.", "The hybrid's gaps of these glasses can miss those of real films by about 2 eV either way. Silica's is 9.9 eV against a measured 8.9 (Afanas'ev and Stesmans, 2000)."], "this_stack": {"electron_barrier_ev": 2.261, "hole_barrier_ev": 2.352, "r2scan_gap_at_one_k_point_ev": 1.498}, "mean_of_all_stacks": {"electron_barrier_ev": 2.414, "hole_barrier_ev": 2.2, "percent_with_a_gap": 100.0}, "partly_crystallised": false, "strongest_bragg_peak_of_the_cations": 0.372, "mean_atom_of_the_channel_faces": {"bonds_to_insulator_anions": 2.125, "bonds_to_insulator_cations": 0.312, "bonds_along_the_face": 0.0, "share_with_under_four_bonds": 0.0}, "largest_force_left_ev_angstrom": 0.127, "quench_ps": 13.8, "structure_from_learned_potential": {"lattice_angstrom": [[11.782, 0.0, 0.0], [0.0, 11.782, 0.0], [0.0, 0.0, 31.73]], "sites_fractional": [["Ga", 0.9801, 0.0281, 0.4703], ["In", 0.2231, 0.1805, 0.466], ["Ga", 0.0416, 0.539, 0.46], ["In", 0.2747, 0.7742, 0.4715], ["Ga", 0.5066, 0.9986, 0.4635], ["In", 0.7122, 0.2113, 0.4648], ["Ga", 0.5092, 0.5027, 0.4627], ["In", 0.7272, 0.7081, 0.4711], ["As", 0.1205, 0.3645, 0.4232], ["As", 0.3859, 0.115, 0.4144], ["As", 0.1107, 0.8829, 0.427], ["As", 0.386, 0.6312, 0.4211], ["As", 0.6129, 0.3668, 0.4178], ["As", 0.8735, 0.128, 0.4156], ["As", 0.6214, 0.862, 0.4219], ["As", 0.8911, 0.6331, 0.4196], ["Ga", 0.9984, 0.2533, 0.3722], ["In", 0.2424, 0.9915, 0.372], ["Ga", 0.0049, 0.7601, 0.3737], ["In", 0.2506, 0.4994, 0.3741], ["Ga", 0.4959, 0.2496, 0.3705], ["In", 0.7469, 0.9928, 0.3717], ["Ga", 0.5008, 0.7483, 0.3723], ["In", 0.7527, 0.4979, 0.3731], ["As", 0.1151, 0.125, 0.3249], ["As", 0.385, 0.375, 0.3249], ["As", 0.1151, 0.625, 0.3249], ["As", 0.385, 0.875, 0.3249], ["As", 0.6151, 0.125, 0.3249], ["As", 0.885, 0.375, 0.3249], ["As", 0.6151, 0.625, 0.3249], ["As", 0.885, 0.875, 0.3249], ["Ga", 0.0, 0.0, 0.2785], ["In", 0.25, 0.25, 0.2785], ["Ga", 0.0, 0.5, 0.2785], ["In", 0.25, 0.75, 0.2785], ["Ga", 0.5, 0.0, 0.2785], ["In", 0.75, 0.25, 0.2785], ["Ga", 0.5, 0.5, 0.2785], ["In", 0.75, 0.75, 0.2785], ["As", 0.1151, 0.375, 0.2321], ["As", 0.385, 0.125, 0.2321], ["As", 0.1151, 0.875, 0.2321], ["As", 0.385, 0.625, 0.2321], ["As", 0.6151, 0.375, 0.2321], ["As", 0.885, 0.125, 0.2321], ["As", 0.6151, 0.875, 0.2321], ["As", 0.885, 0.625, 0.2321], ["Ga", 0.0, 0.25, 0.1857], ["In", 0.25, 0.0, 0.1857], ["Ga", 0.0, 0.75, 0.1857], ["In", 0.25, 0.5, 0.1857], ["Ga", 0.5, 0.25, 0.1857], ["In", 0.75, 0.0, 0.1857], ["Ga", 0.5, 0.75, 0.1857], ["In", 0.75, 0.5, 0.1857], ["As", 0.1151, 0.125, 0.1392], ["As", 0.385, 0.375, 0.1392], ["As", 0.1151, 0.625, 0.1392], ["As", 0.385, 0.875, 0.1392], ["As", 0.6151, 0.125, 0.1392], ["As", 0.885, 0.375, 0.1392], ["As", 0.6151, 0.625, 0.1392], ["As", 0.885, 0.875, 0.1392], ["Ga", 0.9976, 0.9984, 0.0885], ["In", 0.2482, 0.2523, 0.0946], ["Ga", 0.0003, 0.5011, 0.0931], ["In", 0.2482, 0.7522, 0.0884], ["Ga", 0.508, 0.9906, 0.0947], ["In", 0.755, 0.2485, 0.092], ["Ga", 0.4969, 0.5039, 0.0944], ["In", 0.7492, 0.7538, 0.0907], ["As", 0.1252, 0.3867, 0.0479], ["As", 0.3798, 0.1115, 0.0541], ["As", 0.1098, 0.8707, 0.0372], ["As", 0.3951, 0.6263, 0.0418], ["As", 0.6134, 0.3819, 0.0498], ["As", 0.8914, 0.138, 0.0398], ["As", 0.6312, 0.8949, 0.0438], ["As", 0.8802, 0.6162, 0.0445], ["Ga", 0.029, 0.2631, 0.9966], ["In", 0.2301, 0.0331, 0.9996], ["Ga", 0.9835, 0.7332, 0.9927], ["In", 0.2835, 0.4717, 0.9978], ["Ga", 0.4898, 0.2456, 0.0147], ["In", 0.7296, 0.0726, 0.987], ["Ga", 0.5242, 0.7559, 0.0009], ["In", 0.7232, 0.5181, 0.9974], ["O", 0.383, 0.2906, 0.5868], ["Zr", 0.0096, 0.3054, 0.5129], ["O", 0.3063, 0.0611, 0.8184], ["O", 0.8727, 0.3213, 0.7646], ["Mg", 0.5055, 0.4673, 0.728], ["O", 0.8715, 0.5522, 0.7918], ["Mg", 0.7437, 0.0193, 0.5373], ["N", 0.1538, 0.182, 0.975], ["O", 0.3474, 0.2242, 0.5094], ["Zr", 0.8506, 0.3932, 0.8247], ["O", 0.6392, 0.0975, 0.6481], ["O", 0.8111, 0.1554, 0.9335], ["Zr", 0.4277, 0.9348, 0.796], ["Zr", 0.314, 0.6373, 0.7044], ["O", 0.0731, 0.1477, 0.793], ["O", 0.147, 0.2222, 0.71], ["O", 0.227, 0.873, 0.8989], ["O", 0.9768, 0.0112, 0.6388], ["Zr", 0.4144, 0.804, 0.9008], ["Zr", 0.2109, 0.1319, 0.758], ["O", 0.9992, 0.7951, 0.6691], ["Zr", 0.3068, 0.1604, 0.6194], ["Mg", 0.7412, 0.5747, 0.7486], ["Mg", 0.5441, 0.7627, 0.7023], ["Zr", 0.02, 0.5979, 0.6535], ["Mg", 0.3535, 0.4311, 0.6182], ["Zr", 0.2746, 0.2394, 0.9353], ["Mg", 0.4324, 0.6711, 0.7867], ["O", 0.5041, 0.9412, 0.6797], ["O", 0.3906, 0.9188, 0.4893], ["O", 0.2739, 0.3701, 0.851], ["Zr", 0.8254, 0.0843, 0.8772], ["Zr", 0.8956, 0.5787, 0.5554], ["Zr", 0.8023, 0.0237, 0.6428], ["O", 0.7715, 0.4619, 0.5691], ["O", 0.949, 0.4933, 0.871], ["Zr", 0.8006, 0.7575, 0.6801], ["Zr", 0.1146, 0.8778, 0.6233], ["O", 0.7066, 0.3015, 0.8309], ["O", 0.6534, 0.6975, 0.6533], ["Mg", 0.1469, 0.728, 0.9106], ["O", 0.4298, 0.062, 0.5806], ["O", 0.4643, 0.4257, 0.5103], ["O", 0.6172, 0.4755, 0.7727], ["O", 0.9666, 0.2784, 0.5744], ["O", 0.0068, 0.7052, 0.5445], ["O", 0.9015, 0.6275, 0.7049], ["O", 0.7123, 0.4723, 0.6964], ["Zr", 0.6458, 0.1501, 0.804], ["O", 0.1609, 0.6108, 0.4871], ["Mg", 0.6041, 0.4689, 0.5422], ["N", 0.6005, 0.9605, 0.7955], ["Mg", 0.0972, 0.3535, 0.6013], ["O", 0.8998, 0.1705, 0.6973], ["Mg", 0.0009, 0.5694, 0.7517], ["O", 0.1381, 0.1659, 0.6149], ["O", 0.1457, 0.8999, 0.8097], ["O", 0.9357, 0.9401, 0.7631], ["O", 0.3887, 0.7657, 0.6666], ["O", 0.1499, 0.5747, 0.693], ["O", 0.228, 0.4327, 0.9329], ["N", 0.6025, 0.0905, 0.5019], ["O", 0.3625, 0.7862, 0.8279], ["Zr", 0.1596, 0.3912, 0.7004], ["O", 0.1515, 0.3688, 0.539], ["O", 0.4578, 0.9623, 0.874], ["Zr", 0.5327, 0.1043, 0.6972], ["O", 0.3764, 0.041, 0.7416], ["O", 0.0565, 0.9289, 0.5694], ["Zr", 0.8841, 0.6477, 0.8502], ["Mg", 0.6288, 0.9178, 0.8598], ["O", 0.818, 0.1103, 0.5828], ["Mg", 0.544, 0.3449, 0.9346], ["O", 0.6383, 0.9637, 0.9448], ["O", 0.7918, 0.9184, 0.885], ["O", 0.399, 0.3344, 0.9768], ["O", 0.0075, 0.0275, 0.8652], ["O", 0.1476, 0.9995, 0.7148], ["Zr", 0.5783, 0.4275, 0.8293], ["O", 0.504, 0.2639, 0.8114], ["N", 0.709, 0.7466, 0.7353], ["O", 0.2615, 0.9706, 0.6377], ["N", 0.4958, 0.8096, 0.5856], ["N", 0.0684, 0.1399, 0.4993], ["Mg", 0.3162, 0.3856, 0.5332], ["O", 0.2837, 0.7584, 0.5398], ["Zr", 0.8542, 0.3368, 0.6981], ["Zr", 0.7574, 0.8858, 0.7675], ["O", 0.908, 0.2627, 0.8658], ["Mg", 0.926, 0.8452, 0.5438], ["O", 0.3509, 0.0781, 0.9497], ["O", 0.6465, 0.094, 0.8693], ["O", 0.9684, 0.3644, 0.958], ["O", 0.2233, 0.3617, 0.6426], ["N", 0.1837, 0.7168, 0.6137], ["O", 0.2004, 0.1688, 0.8791], ["O", 0.4219, 0.8254, 0.7485], ["Zr", 0.3574, 0.2228, 0.84], ["Zr", 0.2607, 0.455, 0.7911], ["O", 0.2843, 0.2737, 0.7799], ["O", 0.4232, 0.5211, 0.8197], ["O", 0.7795, 0.7175, 0.538], ["O", 0.8266, 0.795, 0.8152], ["O", 0.6185, 0.2949, 0.5584], ["N", 0.7358, 0.8948, 0.6056], ["Zr", 0.7145, 0.5106, 0.6336], ["O", 0.2722, 0.6316, 0.77], ["Zr", 0.3272, 0.9158, 0.6965], ["Zr", 0.7374, 0.8132, 0.9346], ["Zr", 0.3345, 0.5099, 0.8845], ["O", 0.7027, 0.4257, 0.9405], ["O", 0.3287, 0.4493, 0.7272], ["Zr", 0.0543, 0.8538, 0.7285], ["O", 0.4346, 0.8249, 0.961], ["O", 0.5805, 0.7669, 0.8888], ["O", 0.7954, 0.6749, 0.9022], ["Mg", 0.9696, 0.8891, 0.8251], ["O", 0.8088, 0.0906, 0.8078], ["O", 0.2054, 0.5741, 0.844], ["Zr", 0.4869, 0.1946, 0.5408], ["O", 0.3972, 0.1777, 0.6712], ["O", 0.1096, 0.4462, 0.7645], ["Zr", 0.786, 0.2802, 0.5749], ["O", 0.7728, 0.3382, 0.6372], ["O", 0.7197, 0.512, 0.8505], ["O", 0.8287, 0.2702, 0.5109], ["O", 0.7928, 0.9267, 0.6977], ["N", 0.9927, 0.4199, 0.6759], ["Mg", 0.0127, 0.0961, 0.5782], ["O", 0.0373, 0.7385, 0.8581], ["O", 0.059, 0.647, 0.9521], ["O", 0.0564, 0.7212, 0.7697], ["O", 0.6277, 0.5752, 0.492], ["O", 0.5829, 0.1865, 0.9706], ["Zr", 0.1639, 0.6281, 0.5528], ["O", 0.6306, 0.1728, 0.7408], ["Mg", 0.0562, 0.1242, 0.673], ["O", 0.8724, 0.9595, 0.5056], ["Mg", 0.0422, 0.4886, 0.9275], ["Mg", 0.0518, 0.1985, 0.8512], ["O", 0.3109, 0.6624, 0.9099], ["O", 0.3869, 0.5601, 0.6512], ["O", 0.64, 0.6713, 0.969], ["Mg", 0.3864, 0.8989, 0.5488], ["O", 0.0389, 0.5256, 0.5929], ["O", 0.2142, 0.7934, 0.7117], ["Zr", 0.1803, 0.9949, 0.8614], ["Zr", 0.5066, 0.0805, 0.921], ["Mg", 0.9202, 0.1403, 0.763], ["O", 0.507, 0.4794, 0.8952], ["O", 0.4782, 0.625, 0.7288], ["Zr", 0.3662, 0.6887, 0.6072], ["Mg", 0.6544, 0.5757, 0.9063], ["N", 0.4397, 0.2309, 0.8977], ["O", 0.9546, 0.4837, 0.5066], ["O", 0.5892, 0.5633, 0.5944], ["Zr", 0.1844, 0.7255, 0.8137], ["O", 0.3083, 0.5368, 0.5721], ["Zr", 0.6526, 0.7447, 0.5887], ["Mg", 0.8379, 0.3208, 0.9255], ["O", 0.8457, 0.6253, 0.6221], ["O", 0.8693, 0.824, 0.9708], ["Mg", 0.5489, 0.9618, 0.6179]]}, "structure_after_r2scan": {"lattice_angstrom": [[11.782, 0.0, 0.0], [0.0, 11.782, 0.0], [0.0, 0.0, 31.73]], "sites_fractional": [["Ga", 0.984, 0.0247, 0.4659], ["In", 0.2212, 0.1844, 0.4638], ["Ga", 0.0382, 0.5313, 0.4615], ["In", 0.2755, 0.772, 0.4714], ["Ga", 0.5034, 0.9995, 0.4616], ["In", 0.7026, 0.2205, 0.4603], ["Ga", 0.5049, 0.5031, 0.4631], ["In", 0.7234, 0.7069, 0.4723], ["As", 0.1195, 0.3642, 0.4219], ["As", 0.3838, 0.1164, 0.4133], ["As", 0.1109, 0.8783, 0.4263], ["As", 0.3852, 0.6319, 0.4207], ["As", 0.6069, 0.3742, 0.415], ["As", 0.8704, 0.1313, 0.4142], ["As", 0.6205, 0.8601, 0.422], ["As", 0.8904, 0.6338, 0.4213], ["Ga", 0.9981, 0.2528, 0.3716], ["In", 0.2417, 0.9902, 0.3717], ["Ga", 0.0031, 0.7574, 0.3735], ["In", 0.2503, 0.4991, 0.3742], ["Ga", 0.4943, 0.248, 0.3695], ["In", 0.7459, 0.9913, 0.3717], ["Ga", 0.5008, 0.7484, 0.372], ["In", 0.7557, 0.5016, 0.3732], ["As", 0.1151, 0.125, 0.3249], ["As", 0.385, 0.375, 0.3249], ["As", 0.1151, 0.625, 0.3249], ["As", 0.385, 0.875, 0.3249], ["As", 0.6151, 0.125, 0.3249], ["As", 0.885, 0.375, 0.3249], ["As", 0.6151, 0.625, 0.3249], ["As", 0.885, 0.875, 0.3249], ["Ga", 0.0, 0.0, 0.2785], ["In", 0.25, 0.25, 0.2785], ["Ga", 0.0, 0.5, 0.2785], ["In", 0.25, 0.75, 0.2785], ["Ga", 0.5, 0.0, 0.2785], ["In", 0.75, 0.25, 0.2785], ["Ga", 0.5, 0.5, 0.2785], ["In", 0.75, 0.75, 0.2785], ["As", 0.1151, 0.375, 0.2321], ["As", 0.385, 0.125, 0.2321], ["As", 0.1151, 0.875, 0.2321], ["As", 0.385, 0.625, 0.2321], ["As", 0.6151, 0.375, 0.2321], ["As", 0.885, 0.125, 0.2321], ["As", 0.6151, 0.875, 0.2321], ["As", 0.885, 0.625, 0.2321], ["Ga", 0.0, 0.25, 0.1857], ["In", 0.25, 0.0, 0.1857], ["Ga", 0.0, 0.75, 0.1857], ["In", 0.25, 0.5, 0.1857], ["Ga", 0.5, 0.25, 0.1857], ["In", 0.75, 0.0, 0.1857], ["Ga", 0.5, 0.75, 0.1857], ["In", 0.75, 0.5, 0.1857], ["As", 0.1151, 0.125, 0.1392], ["As", 0.385, 0.375, 0.1392], ["As", 0.1151, 0.625, 0.1392], ["As", 0.385, 0.875, 0.1392], ["As", 0.6151, 0.125, 0.1392], ["As", 0.885, 0.375, 0.1392], ["As", 0.6151, 0.625, 0.1392], ["As", 0.885, 0.875, 0.1392], ["Ga", 0.9971, 0.9981, 0.088], ["In", 0.2478, 0.2525, 0.0943], ["Ga", 0.9996, 0.5016, 0.093], ["In", 0.2476, 0.7525, 0.0884], ["Ga", 0.507, 0.9918, 0.0943], ["In", 0.7557, 0.2479, 0.0919], ["Ga", 0.4965, 0.5039, 0.0943], ["In", 0.7482, 0.7553, 0.0905], ["As", 0.123, 0.3867, 0.0476], ["As", 0.3781, 0.1109, 0.0534], ["As", 0.1086, 0.8699, 0.037], ["As", 0.3935, 0.6258, 0.0421], ["As", 0.6131, 0.3811, 0.0501], ["As", 0.8899, 0.1371, 0.0391], ["As", 0.6302, 0.8961, 0.0432], ["As", 0.8785, 0.616, 0.0445], ["Ga", 0.0276, 0.2629, 0.996], ["In", 0.2295, 0.0318, 0.9987], ["Ga", 0.9798, 0.7336, 0.9927], ["In", 0.2808, 0.4725, 0.9978], ["Ga", 0.4877, 0.2465, 0.0147], ["In", 0.7252, 0.074, 0.9864], ["Ga", 0.5219, 0.7554, 0.0013], ["In", 0.7198, 0.5197, 0.998], ["O", 0.3704, 0.2829, 0.5873], ["Zr", 0.0007, 0.293, 0.5134], ["O", 0.3029, 0.0634, 0.8187], ["O", 0.8613, 0.319, 0.7658], ["Mg", 0.5335, 0.4753, 0.7245], ["O", 0.8689, 0.5536, 0.7929], ["Mg", 0.7637, 0.0602, 0.5241], ["N", 0.1516, 0.1807, 0.9748], ["O", 0.3437, 0.2203, 0.5085], ["Zr", 0.8453, 0.3952, 0.8255], ["O", 0.6349, 0.0878, 0.6514], ["O", 0.8077, 0.1563, 0.9337], ["Zr", 0.4214, 0.9343, 0.7969], ["Zr", 0.301, 0.6297, 0.7034], ["O", 0.0699, 0.1491, 0.7937], ["O", 0.1412, 0.2206, 0.7102], ["O", 0.2223, 0.876, 0.9003], ["O", 0.9739, 0.0108, 0.6398], ["Zr", 0.4098, 0.8053, 0.9018], ["Zr", 0.2066, 0.1308, 0.7584], ["O", 0.9904, 0.7866, 0.6682], ["Zr", 0.3047, 0.1432, 0.6174], ["Mg", 0.7436, 0.5851, 0.7497], ["Mg", 0.5326, 0.7579, 0.703], ["Zr", 0.9994, 0.5823, 0.6554], ["Mg", 0.338, 0.4238, 0.619], ["Zr", 0.273, 0.2421, 0.9359], ["Mg", 0.4249, 0.6692, 0.7861], ["O", 0.4954, 0.9356, 0.6808], ["O", 0.3916, 0.916, 0.4885], ["O", 0.2643, 0.3727, 0.8505], ["Zr", 0.8228, 0.0856, 0.8773], ["Zr", 0.8912, 0.5705, 0.5552], ["Zr", 0.7994, 0.018, 0.6471], ["O", 0.768, 0.4499, 0.5693], ["O", 0.9461, 0.4941, 0.8714], ["Zr", 0.7874, 0.7606, 0.6788], ["Zr", 0.1082, 0.8668, 0.6238], ["O", 0.6999, 0.3056, 0.8325], ["O", 0.6452, 0.6751, 0.6555], ["Mg", 0.1428, 0.7294, 0.9106], ["O", 0.428, 0.0533, 0.5788], ["O", 0.4607, 0.421, 0.5095], ["O", 0.6185, 0.492, 0.7761], ["O", 0.9573, 0.266, 0.5752], ["O", 0.0017, 0.6949, 0.5413], ["O", 0.8819, 0.6242, 0.7061], ["O", 0.6881, 0.4605, 0.6972], ["Zr", 0.6402, 0.1546, 0.8048], ["O", 0.1594, 0.6022, 0.4875], ["Mg", 0.6012, 0.4614, 0.5416], ["N", 0.5938, 0.9626, 0.7957], ["Mg", 0.0923, 0.3441, 0.5991], ["O", 0.8925, 0.1641, 0.6989], ["Mg", 0.9957, 0.5727, 0.7517], ["O", 0.1367, 0.1648, 0.6147], ["O", 0.1444, 0.9013, 0.8114], ["O", 0.9345, 0.9431, 0.7666], ["O", 0.3802, 0.7596, 0.6667], ["O", 0.1297, 0.5757, 0.6953], ["O", 0.2271, 0.4324, 0.9329], ["N", 0.5976, 0.0972, 0.4977], ["O", 0.3584, 0.7851, 0.8285], ["Zr", 0.1466, 0.3897, 0.7023], ["O", 0.1435, 0.3557, 0.5378], ["O", 0.4535, 0.963, 0.8745], ["Zr", 0.5224, 0.0996, 0.6992], ["O", 0.3696, 0.0396, 0.7415], ["O", 0.0479, 0.9209, 0.5703], ["Zr", 0.8789, 0.6473, 0.8511], ["Mg", 0.6237, 0.9199, 0.8608], ["O", 0.8043, 0.0956, 0.5846], ["Mg", 0.5405, 0.3486, 0.9348], ["O", 0.6332, 0.9649, 0.9446], ["O", 0.7875, 0.9197, 0.8853], ["O", 0.3971, 0.3371, 0.9778], ["O", 0.003, 0.0296, 0.866], ["O", 0.1399, 0.9979, 0.716], ["Zr", 0.5738, 0.433, 0.8305], ["O", 0.499, 0.2692, 0.8117], ["N", 0.6939, 0.7518, 0.7351], ["O", 0.2533, 0.9648, 0.6379], ["N", 0.4979, 0.8045, 0.5869], ["N", 0.0677, 0.1376, 0.4955], ["Mg", 0.3106, 0.3806, 0.5328], ["O", 0.2861, 0.7524, 0.5386], ["Zr", 0.8376, 0.3267, 0.7013], ["Zr", 0.7512, 0.8852, 0.7683], ["O", 0.9036, 0.264, 0.8661], ["Mg", 0.9268, 0.8391, 0.539], ["O", 0.3489, 0.0796, 0.9492], ["O", 0.642, 0.0964, 0.8696], ["O", 0.9663, 0.3646, 0.9578], ["O", 0.1991, 0.3782, 0.6435], ["N", 0.1876, 0.7151, 0.6119], ["O", 0.1972, 0.1721, 0.8796], ["O", 0.4109, 0.824, 0.7491], ["Zr", 0.3509, 0.2271, 0.8396], ["Zr", 0.2517, 0.4565, 0.7906], ["O", 0.2794, 0.2741, 0.7795], ["O", 0.4151, 0.5209, 0.8202], ["O", 0.7756, 0.7173, 0.5395], ["O", 0.8216, 0.7922, 0.815], ["O", 0.6117, 0.2881, 0.5598], ["N", 0.7347, 0.8688, 0.6224], ["Zr", 0.7055, 0.5038, 0.6342], ["O", 0.2636, 0.633, 0.7694], ["Zr", 0.319, 0.9099, 0.6972], ["Zr", 0.734, 0.8148, 0.9353], ["Zr", 0.3298, 0.5119, 0.8835], ["O", 0.699, 0.4278, 0.9413], ["O", 0.3053, 0.4495, 0.726], ["Zr", 0.0422, 0.8541, 0.7273], ["O", 0.4296, 0.8228, 0.9621], ["O", 0.5757, 0.768, 0.8895], ["O", 0.7925, 0.6769, 0.9036], ["Mg", 0.9667, 0.8868, 0.826], ["O", 0.8022, 0.0952, 0.8088], ["O", 0.1994, 0.5773, 0.8442], ["Zr", 0.4827, 0.1886, 0.5393], ["O", 0.3916, 0.1714, 0.6693], ["O", 0.0977, 0.4456, 0.7669], ["Zr", 0.7761, 0.2699, 0.5789], ["O", 0.7598, 0.328, 0.6391], ["O", 0.718, 0.5147, 0.8522], ["O", 0.8173, 0.2324, 0.5129], ["O", 0.8044, 0.9248, 0.7028], ["N", 0.9714, 0.4178, 0.6794], ["Mg", 0.0061, 0.087, 0.5822], ["O", 0.0325, 0.7396, 0.8581], ["O", 0.055, 0.6478, 0.9521], ["O", 0.0485, 0.7258, 0.7696], ["O", 0.626, 0.5711, 0.4921], ["O", 0.5797, 0.1881, 0.9704], ["Zr", 0.1622, 0.6258, 0.5529], ["O", 0.6224, 0.1741, 0.7411], ["Mg", 0.0533, 0.1209, 0.6741], ["O", 0.8765, 0.9572, 0.5017], ["Mg", 0.0387, 0.4893, 0.9273], ["Mg", 0.0488, 0.2025, 0.8514], ["O", 0.3069, 0.6631, 0.9099], ["O", 0.3806, 0.553, 0.6508], ["O", 0.6372, 0.672, 0.9697], ["Mg", 0.3909, 0.8917, 0.548], ["O", 0.03, 0.52, 0.5925], ["O", 0.2015, 0.7907, 0.7095], ["Zr", 0.1761, 0.9977, 0.8627], ["Zr", 0.504, 0.0845, 0.9203], ["Mg", 0.9183, 0.1299, 0.7646], ["O", 0.5041, 0.483, 0.8949], ["O", 0.4649, 0.6196, 0.7286], ["Zr", 0.3666, 0.6818, 0.6073], ["Mg", 0.6506, 0.5793, 0.9072], ["N", 0.4347, 0.2353, 0.8975], ["O", 0.9445, 0.4701, 0.5056], ["O", 0.5854, 0.5583, 0.593], ["Zr", 0.1791, 0.7274, 0.8135], ["O", 0.3015, 0.5289, 0.5713], ["Zr", 0.6518, 0.7352, 0.5911], ["Mg", 0.8339, 0.3221, 0.926], ["O", 0.8363, 0.6169, 0.6208], ["O", 0.8662, 0.8257, 0.9714], ["Mg", 0.5504, 0.9526, 0.6211]]}, "definitions": "The barrier for holes is the channel's valence edge less the insulator's, and that for electrons is the insulator's conduction edge less the channel's. By our own rule, the glass's valence edge passes over one filled level for every 20 anions, which in oxides usually puts it 0.2 to 0.7 eV under the highest, and with nitrogen can put it further. Its conduction edge passes over up to as many empty levels that are spread over fewer than ten atoms.", "run_times": ["r²SCAN and HSE06 on the channel's crystal in our DFT code (8 atoms): 279 s on 16 vCPUs (AMD EPYC).", "melt, quench and vibrations of the glass with PET-MAD, 6 runs (109 atoms): 969 to 1,098 s each on 4 vCPUs (Intel Xeon).", "r²SCAN relaxation of the glass in our DFT code, 6 runs (109 atoms): 241 to 505 s each on 16 vCPUs (AMD EPYC, Intel Xeon).", "levels of the glass in our DFT code, once with HSE06 and twice with dielectric-dependent PBE0, 6 runs (109 atoms): 255 to 467 s each on 16 vCPUs (AMD EPYC, Intel Xeon).", "melt and quench of the insulator on the channel with PET-MAD, 10 runs (251 atoms): 549 to 1,297 s each on 16 vCPUs (AMD EPYC, Intel Xeon).", "r²SCAN relaxation of the stack in our DFT code, 10 runs (251 atoms): 328 to 954 s each on 16 vCPUs (AMD EPYC, Intel Xeon)."]}